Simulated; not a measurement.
{"formula": "InAs", "space_group": "P6_3mc", "property": "point defect", "of": {"defect": "interstitial H"}, "method": {"name": "r²SCAN+rVV10 supercell at one k-point, searched from several starting structures in PBEsol, corrected for its size, and set against HSE06's band edges", "program": "VASP 6.6.1, with our DFT code for the band edges and the permittivity, and pydefect 0.10.1 for the correction", "known_error": "Hydrogen's levels were 0.07 eV from measured ones on average in eight semiconductors; formation energies were 0.5 eV off for Schottky and Frenkel pairs, nearly all in halides, and a like calculation of neutral oxygen vacancies was 0.8 eV off."}, "notes": ["Charges from +1 to −1 were calculated, in a supercell of 48 atoms whose images lie 11.1 Å apart. There, at one mean-value k-point, away from Γ, VASP relaxed twelve defect structures with PBEsol, and then, with r²SCAN+rVV10, the best at each charge that the defect held. A relaxation stops, often at its first step in the second functional, once it is predicted to gain under 4 meV more in the first or 8 meV in the second, and that gain is counted. One that runs out of steps may have up to 50 meV left. The size correction (after Kumagai and Oba) uses a static permittivity of 13.1 to 14.5 by axis, from our DFT code's perturbation theory with r²SCAN. That functional gives this crystal a direct gap of only 0.21 eV, so the permittivity is a rough one, from a coarse k-mesh that avoids the points of high symmetry.", "H₂ is taken as no richer than at 1000 K and 1 bar, and all else is at 0 K."], "caution": "Some of these results are doubtful; see the notes after them.", "structure": {"cell": {"a": 4.291, "c": 7.054}, "sites": [["In", "2b", "1/3", "2/3", 0], ["As", "2b", "1/3", "2/3", 0.3743]], "relaxed_in": "r²SCAN+rVV10", "starting_structure": "a calculated one from the Open Quantum Materials Database"}, "values": {"host_band_gap_eV": 0.47, "stable_charges": [1, 0], "transition_levels": [{"charges": "+1/0", "above_valence_band_eV": 0.46, "below_conduction_band_eV": 0.0, "kind": "shallow donor"}], "formation_energy_with_fermi_level_at_valence_band_top_eV": {"+1": 1.3, "0": 1.76, "-1": 2.79}, "formation_energy_with_fermi_level_in_mid_gap_eV": 1.54, "growth_for_these_energies": {"favours_the_defect": "most", "chemical_potentials_from_elements_at_0_K_eV": {"H": -0.71}, "in_equilibrium_with": ["H₂ gas at 1000 K and 1 bar"]}}, "ground_state": {"method": "r²SCAN+rVV10", "program": "our DFT code", "energy_above_hull_meV_per_atom": 7, "magnetic_order": "none"}, "notes_on_the_results": {"notes": ["Aligned by the mean electrostatic potential, HSE06's valence-band top lies 0.14 eV below r²SCAN+rVV10's, and its conduction-band bottom 0.15 eV above r²SCAN+rVV10's, whose gap is 0.18 eV with the supercell's settings. Unless it is said below, a deep level stays put while those edges move, so its depth changes by that edge's shift.", "The level (+1/0) is shallow: no deeper state of its electron was found by a search that began in PBEsol, and a hydrogen-like model with a calculated band mass of 0.049 free-electron masses binds it by under 0.01 eV. No negative state was found to be stable in the gap (though the crossing (+1/−1) lies only 0.28 eV inside the conduction band).", "At a charge of +1, it has 1 As at 1.55 Å.", "At a charge of −1 it or the atoms near it can rearrange, but the best such structure that was found misses being stable by 0.56 eV where it comes nearest: it has 2 In at 2.02 to 2.05 Å.", "With so narrow a gap in r²SCAN the bands are far from parabolic, so the band mass is rough, and so is a shallow level's depth. Only the nearest neighbours are listed, so longer bonds may be left out.", "The remaining notes are on the crystal's structure and ground state.", "The crystal lies 7 meV per atom above another structure of this formula, a measured one (COD 1537448) in space group F-43m.", "In r²SCAN+rVV10, a gap as narrow as this crystal's is often half the real one, or less."]}, "run_times": {"this_property": ["Our DFT code, r²SCAN single point, 2 runs (4 atoms): 6 s (108 k-points) and 10 s (486 k-points) on 4 vCPUs (Intel Xeon).", "Our DFT code, r²SCAN single point with band energies, 3 runs (4 atoms): from 6 s (245 k-points, bands at 3 k-points) to 14 s (245 k-points, bands at 112 k-points) on 4 vCPUs, summing to 28 s.", "Our DFT code, HSE06 single point (4 atoms, 196 k-points): 16 s on 16 vCPUs (AMD EPYC).", "Our DFT code, HSE06 single point with band energies (4 atoms, 196 k-points, bands at 3 k-points): 43 s on 16 vCPUs (AMD EPYC).", "Our DFT code, r²SCAN DFPT permittivity and Born charges with their ground state (4 atoms, 75 k-points): 95 s on 4 vCPUs (AMD EPYC).", "Our DFT code, r²SCAN DFPT Γ-point phonons with their ground state (4 atoms, 75 k-points): 3.8 min on 4 vCPUs (AMD EPYC).", "pydefect, finite-size charge corrections, 12 runs: 2 s each on 4 vCPUs (Intel Xeon), summing to 24 s.", "Its runs, timed or not, include those on the perfect crystal, and any on an element, but not those behind its hull of competing phases."]}}